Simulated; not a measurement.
{"formula": "Al8SbAs7", "space_group": "F-43m", "property": "a dopant's or impurity's charge states, levels and formation energy", "of": {"defect": "Bi on Sb's site"}, "series": ["Guests on Sb's site in Al8SbAs7 (F-43m)", "Bi on Sb's site in different crystals"], "results": {"r²SCAN": {"method": {"name": "r²SCAN supercell at one k-point, searched from several starting structures in PBEsol, corrected for its size, and set against HSE06's band edges, with the energies of the states that are stable or nearly so from a larger supercell of 128 atoms at four k-points", "program": "VASP 6.6.1 for the supercells and the alignment of the band edges, and our DFT code for the host's permittivities, gap in HSE06 and competing phases, with our own scripts for the search, the relaxations and the size correction", "known_error": "As it's run here, against 16 measured levels of s and p elements on a site (12 in Si or Ge), this method was 0.09 eV off on average, or 7% of the gap (34% at worst), where guessing mid-gap is 31% off. That passed our mark. It gave no value for 2 more. The tests of the method as it's run here weren't blind: the calculation, and our rules for which values count, were refined after results on those cases had been seen, though nothing was fitted to them. Formation energies were checked only for 8 interstitial 3d metals in Si, and were 0.43 eV (16%) from measured ones on average, and mostly too low.", "formation_energies": "They are VASP's, all lowered by 0.06 eV, which is our DFT code's difference from it on single points at a charge of 0, each with its own elements. That is because VASP's PAW files here are lighter."}, "values": {"host_band_gap_in_HSE06_eV": 1.65, "stable_charges": [0], "transition_levels": [], "formation_energy_with_fermi_level_at_valence_band_top_eV": {"+2": 1.2, "+1": 0.86, "0": 0.77}, "formation_energy_with_fermi_level_in_mid_gap_eV": 0.77, "growth_for_these_energies": {"chemical_potentials_from_elements_at_0_K_eV": {"Bi": 0.0, "Sb": 0.0}}}, "bader_charges": {"method": "Bader's partition of r²SCAN's density in our DFT code, on VASP's structures and spins, in units of e. They are usually much smaller than formal charges.", "by_the_cell's_charge": {"0": {"guest": -1.84, "atom_that_it_replaces": -1.97, "nearest_neighbours": [{"element": "Al", "count": 4, "mean_charge": 2.04, "in_the_perfect_crystal": 2.07}]}}}, "second_code": {"method": "Our DFT code repeated the stable states in r²SCAN as single points on VASP's structures and spins, with its own PAW files and its own energies of the elements. It then searched each for a lower electronic state, with the spin free and the atoms held. The structures, the band edges, any change in a larger supercell and any hydrogen-like estimate are taken from the first calculation, so those aren't checked.", "formation_energy_from_the_elements_in_mid_gap": {"VASP_eV": 0.83, "dft_eV": 0.77, "difference_as_percent": -7.4}, "search_by_charge": {"0": "It found no state more than 0.05 eV lower."}}}, "HSE06": {"method": {"name": "HSE06 supercell at one k-point, with the atoms relaxed from where r²SCAN left them after a search in PBEsol, and corrected for its size, with r²SCAN's changes of energy in a larger supercell of 128 atoms at four k-points", "program": "Our DFT code, after the semilocal runs in VASP 6.6.1, with our own scripts for the search, the relaxations and the size correction", "known_error": "As it's run here, against 18 measured levels of s and p elements on a site (13 in Si or Ge), this method was 0.08 eV off on average, or 9% of the gap (36% at worst), and mostly too high, where guessing mid-gap is 32% off. That passed our mark. The tests of the method as it's run here weren't blind: the calculation, and our rules for which values count, were refined after results on those cases had been seen, though nothing was fitted to them."}, "values": {"host_band_gap_eV": 1.66, "stable_charges": [0], "transition_levels": []}}, "DD-RSH-CAM": {"method": {"name": "DD-RSH-CAM supercell at one k-point, with the atoms relaxed from where r²SCAN left them after a search in PBEsol, and corrected for its size, with r²SCAN's changes of energy in a larger supercell of 128 atoms at four k-points", "program": "Our DFT code, after the semilocal runs in VASP 6.6.1, with our own scripts for the search, the relaxations and the size correction", "known_error": "As it's run here, against 16 measured levels of s and p elements on a site (13 in Si or Ge), this method was 0.10 eV off on average, or 10% of the gap (42% at worst), and mostly too high, where guessing mid-gap is 31% off. That passed our mark. It gave no value for 2 more. The tests of the method as it's run here weren't blind: the calculation, and our rules for which values count, were refined after results on those cases had been seen, though nothing was fitted to them."}, "values": {"host_band_gap_eV": 1.78, "stable_charges": [0], "further_charges_may_be_stable": true, "transition_levels": []}}}, "agreement": "The functionals r²SCAN, HSE06 and DD-RSH-CAM agree that this defect stays neutral, with no donor or acceptor level. Further charges may be stable in DD-RSH-CAM. These results aren't independent: the hybrids start from r²SCAN's structures and spins, or from each other's, and try no other charge, and r²SCAN takes HSE06's band edges.", "formation_energy_from_the_elements_in_mid_gap": {"about": "The guest comes from its element at 0 K, and any atom that it replaces returns to its own, so no compound limits their chemical potentials. The Fermi level is in the middle of HSE06's gap, and each method has its own lowest charge there. The elements have r²SCAN's structures and magnetic orders in each method, but for weak moments and moves worth under 0.05 eV, and any change that r²SCAN found in a larger supercell is added in each. Unless it's noted otherwise, the r²SCAN and rev-vdW-DF2 values are VASP's, shifted by our DFT code's difference from it on single points in r²SCAN. The HSE06 value comes from the same code and supercells as its levels, with no dispersion forces. The rev-vdW-DF2 value comes from single points in VASP on r²SCAN's structures and spins, at each charge within 0.5 eV of the lowest in r²SCAN. HSE06's and rev-vdW-DF2's formation energies haven't been checked against measurements.", "r²SCAN": {"program": "VASP, shifted towards our DFT code", "charge": 0, "energy_eV": 0.77}, "HSE06": {"program": "our DFT code", "charge": 0, "energy_eV": 0.74, "by_charge_with_fermi_level_at_valence_band_top_eV": {"0": 0.74}}, "rev-vdW-DF2": {"program": "VASP, shifted towards our DFT code", "charge": 0, "energy_eV": 0.71}, "agreement": {"on_the_sign": "they agree", "spread_eV": 0.06, "spread_as_percent_of_the_mean_size": 8}}, "explaining_quantities": {"about": "These are for the first supercell, and the charges that came out stable, except those whose energy is only an estimate. Each functional relaxes from the last one's structure, and stops once it's predicted to gain under 8 meV more (16 in r²SCAN, after its first step), so distances may be a few hundredths of an Å off its own minimum, or still the last one's. One k-point can split bonds that should be equal, by as much as 6% for a soft centre in a narrow gap, and so a splitting of that size doesn't show a real distortion. A guest's move off its site may be false too. Orbitals are Kohn–Sham ones at the supercell's one k-point, which misses the band edges, and count from that functional's own valence-band top with no correction for the cell's charge, so they aren't transition levels. The nearest atoms needn't all be bonded.", "host_band_edges_on_r²SCAN's_structure_with_the_mean_potentials_aligned": {"r²SCAN": {"valence_band_top_eV": 0.0, "conduction_band_bottom_eV": 1.37}, "HSE06": {"valence_band_top_eV": -0.25, "conduction_band_bottom_eV": 1.4}}, "host_static_permittivity_in_r²SCAN_principal_values": [10.5, 10.5, 10.5], "r²SCAN": {"moments_and_shares": "within VASP's atomic spheres", "nearest_atoms_of_the_replaced_atom_Å": {"Al": [2.59, 2.59, 2.59, 2.59]}, "by_charge": {"0": {"no_atom_moved_in_this_functional": true, "nearest_atoms_Å": {"Al": [2.63, 2.64, 2.64, 2.64]}, "guest_off_its_site_Å": 0.0, "largest_move_of_a_host_atom_Å": 0.05, "the_cell's_moment_μB": 0, "highest_filled_orbital": {"eV": -0.08, "percent_on_the_guest": 20}, "lowest_empty_orbital": {"eV": 1.79, "percent_on_the_guest": 1}}}}, "HSE06": {"moments_and_shares": "Hirshfeld's and Voronoi's, in our DFT code", "nearest_atoms_of_the_replaced_atom_Å": {"Al": [2.58, 2.58, 2.58, 2.58]}, "by_charge": {"0": {"nearest_atoms_Å": {"Al": [2.63, 2.63, 2.63, 2.63]}, "guest_off_its_site_Å": 0.01, "largest_move_of_a_host_atom_Å": 0.05, "the_cell's_moment_μB": 0, "highest_filled_orbital": {"eV": -0.11, "percent_on_the_guest": 10}, "lowest_empty_orbital": {"eV": 2.09, "percent_on_the_guest": 0}}}}, "DD-RSH-CAM": {"moments_and_shares": "Hirshfeld's and Voronoi's, in our DFT code", "nearest_atoms_of_the_replaced_atom_Å": {"Al": [2.58, 2.58, 2.58, 2.58]}, "by_charge": {"+1": {"is_settled": false, "nearest_atoms_Å": {"Al": [2.64, 2.66, 2.65, 2.72]}, "guest_off_its_site_Å": 0.04, "largest_move_of_a_host_atom_Å": 0.1, "the_cell's_moment_μB": 1, "moment_on_the_guest_μB": 0.18, "highest_filled_orbital": {"eV": -0.12, "percent_on_the_guest": 11}, "lowest_empty_orbital": {"eV": 0.4, "percent_on_the_guest": 15}}, "0": {"nearest_atoms_Å": {"Al": [2.63, 2.63, 2.63, 2.63]}, "guest_off_its_site_Å": 0.01, "largest_move_of_a_host_atom_Å": 0.05, "the_cell's_moment_μB": 0, "highest_filled_orbital": {"eV": -0.12, "percent_on_the_guest": 10}, "lowest_empty_orbital": {"eV": 2.21, "percent_on_the_guest": 0}}}}}, "structure": {"host": {"relaxed_in": "r²SCAN", "relaxed_by": "our DFT code", "cell": {"a": 11.485}, "sites": [["Al", "16e", 0.13, 0.13, 0.13], ["Al", "16e", 0.6246, 0.6246, 0.6246], ["Sb", "4a", 0, 0, 0], ["As", "4b", 0.5, 0.5, 0.5], ["As", "24g", 0.5005, 0.25, 0.25]], "starting_structure": "an ordered model of a disordered alloy, made by putting other elements into a structure from the Materials Project or the Crystallography Open Database and relaxing it with the learned potential PET-OMat"}, "defect_in_r²SCAN": {"supercell_vectors_Å": [[0.0, 11.485, 0.0], [-11.485, 0.0, 0.0], [0.0, 0.0, 11.485]], "the_16_nearest_atoms_from_the_guest_by_charge_Å": {"0": [["Al", -1.52, 1.52, -1.52], ["Al", 1.52, -1.52, -1.52], ["Al", 1.52, 1.53, 1.53], ["Al", -1.53, -1.52, 1.53], ["As", 0.01, 2.88, -2.88], ["As", 2.88, 0.01, -2.88], ["As", 0.01, -2.88, 2.88], ["As", -2.88, 0.0, -2.88], ["As", -0.01, -2.88, -2.88], ["As", -2.88, -2.88, 0.0], ["As", 2.88, 2.88, -0.01], ["As", -2.88, 2.88, 0.01], ["As", 2.88, -2.88, 0.01], ["As", 2.88, 0.0, 2.88], ["As", -0.01, 2.88, 2.88], ["As", -2.88, 0.01, 2.88]]}}}, "notes": {"on all the methods": ["Charges from +2 to −2 were calculated, in a supercell of 64 atoms whose images lie 11.5 Å apart. There, at one mean-value k-point, away from Γ, VASP relaxed 28 defect structures with PBEsol, and then, with r²SCAN, the best at each charge that the defect held. A relaxation stops, often at its first step in the second functional, once it is predicted to gain under 4 meV more in the first or 8 meV in the second (16 after its first step), and that gain is counted. One that runs out of steps may have up to 50 meV left. The size correction (after Kumagai and Oba) uses a static permittivity of 10.5. Of the structures in PBEsol, 12 began from random distortions, at charges of +2, +1 and 0. Where PBEsol left other forms near the best there, the lowest few were relaxed in r²SCAN too. That stage found no clearly lower state that is counted.", "Spin–orbit coupling is left out, and could move a level in the 6p shell of Bi by half an eV or more, though hardly one in its 6s shell.", "An electron that might trap itself beside it wasn't sought.", "Only the nearest neighbours are listed, so longer bonds may be left out.", "Every value leaves out spin–orbit coupling, which in r²SCAN narrows the host's gap by 0.13 eV (9%).", "The host was relaxed with its symmetry kept. On a coarser k-mesh that both codes took, VASP's gap with the supercell's PAW files differs from our DFT code's in HSE06 by +0.020 eV (+1.2%), and in DD-RSH-CAM by +0.085 eV (+4.8%). The conduction-band bottom is set by our DFT code's gap, so depths below it from VASP's cells would change by as much against VASP's own.", "DD-RSH-CAM's share of exact exchange comes from the electronic permittivity in r²SCAN, and wasn't made self-consistent. Fitted to the screening in the random-phase approximation on r²SCAN's bands, its inverse range is 1.18 Å⁻¹.", "The search can still miss a lower structure. In 91 settled defects of a random sample, twelve further random starting structures at each charge that they held lowered the least energy at some Fermi level by over 0.1 eV in 11, in r²SCAN's first supercell. The median of those falls was 0.4 eV (17% of the gap), and the largest 1.9 eV. Counting unstable charges too, 27 of 424 states fell by over 0.1 eV. This record's values include no such further random structures.", "To scale any error here, 0.1 eV is 6% of this crystal's gap in HSE06. The tests and other runs of ours that the methods' notes cite mostly used earlier builds of the programs."], "on r²SCAN": ["Aligned by the mean electrostatic potential, HSE06's valence-band top lies 0.25 eV below r²SCAN's, and its conduction-band bottom 0.03 eV above r²SCAN's, whose gap is 1.37 eV with the supercell's settings. Unless it is said below, a deep level stays put while those edges move, so its depth changes by that edge's shift.", "With r²SCAN, VASP also relaxed the states that are stable or nearly so in a larger supercell, of 128 atoms whose images lie 16.2 Å apart, and corrected them likewise. That changed their energies by −0.05 eV at +1 and 0.00 eV at 0. In that cell they and the perfect crystal were last relaxed with four k-points in place of one, which by itself changed their energies by up to 0.01 eV, except that a state with a trapped or a widely spread carrier kept one, and takes that change from a state without it. The results include those changes, while the structures are the first cell's. Any other charge takes the change of the nearest one that was repeated. Counting from the valence-band top, the first cell alone gave no level in the gap.", "The defect is neutral at every Fermi level, with no level in the gap. No positive state was found to be stable in the gap (though the crossing (+1/0) lies only 0.09 eV inside the valence band).", "At a charge of 0, it has 4 Al at 2.64 Å, where Sb had 4 Al at 2.59 Å.", "At a charge of +2 and +1, where it isn't stable, the last carriers may be the band's own, which only so small a cell holds near the defect.", "The formation energies count from the elements at 0 K, and not from a real growth, since a compound that limits that is held out so that predictions can be checked on it. So they don't tell how readily the defect forms, and may be below zero."], "on HSE06": ["Our DFT code then relaxed the perfect cell and three of the defect's structures in HSE06, on the same lattice. The perfect cell's atoms moved by up to 0.01 Å, which gained 0.00 eV, and the defect's structures were given the same moves beforehand. The valence-band top and the gap of 1.66 eV are HSE06's by our DFT code for the crystal's own cell, whose atoms were relaxed likewise, but on a k-mesh and with its symmetry kept. That widened the gap by 0.01 eV.", "At each structure's end our DFT code searched for a lower electronic state, with the net spin free. The atoms were held in that search, so it can miss a state that is lower only once they have moved. For the states that count it found none more than 0.03 eV lower.", "With r²SCAN, VASP also relaxed the states that are stable or nearly so in a larger supercell, of 128 atoms whose images lie 16.2 Å apart, and corrected them likewise. That changed their energies by −0.05 eV at +1 and 0.00 eV at 0. In that cell they and the perfect crystal were last relaxed with four k-points in place of one, which by itself changed their energies by up to 0.01 eV, except that a state with a trapped or a widely spread carrier kept one, and takes that change from a state without it. HSE06 wasn't run in that cell, and its energies at those charges are given the same changes. Any other charge takes the change of the nearest one that was repeated.", "The defect is neutral at every Fermi level, with no level found in the gap. No positive state was found to be stable in the gap (though the crossing (+1/0) lies only 0.03 eV inside the valence band). No negative state was found to be stable in the gap.", "Counting from the valence-band top, the study from r²SCAN's energies, in HSE06's gap of 1.65 eV on r²SCAN's structure, has no level in the gap.", "At a charge of 0, it has 4 Al at 2.63 Å, where Sb had 4 Al at 2.58 Å.", "The defect's own relaxation in HSE06 gained 0.02 eV at +2, 0.01 eV at +1 and 0.00 eV at 0."], "on DD-RSH-CAM": ["Our DFT code then relaxed the perfect cell and three of the defect's structures in DD-RSH-CAM, on the same lattice. The perfect cell's atoms moved by up to 0.01 Å, which gained 0.00 eV, and the defect's structures were given the same moves beforehand. The valence-band top and the gap of 1.78 eV are DD-RSH-CAM's by our DFT code for the crystal's own cell, whose atoms were relaxed likewise, but on a k-mesh and with its symmetry kept. That hardly changed the gap. DD-RSH-CAM's share of exact exchange falls from 100% at short range to 12% at long range, which is the inverse of the crystal's electronic permittivity, and is half way between at 0.4 Å.", "A carrier is widely spread in the hybrid. In so small a cell such a hole's exchange with itself and the size correction tend to make its level too deep, and it may really be shallow. The levels beside a charge of +1 aren't settled.", "A charge of +1 isn't counted, since its last carriers are probably the band's own, which only so small a cell holds near the defect.", "At each structure's end our DFT code searched for a lower electronic state, with the net spin free. The atoms were held in that search, so it can miss a state that is lower only once they have moved. For the states that count it found none more than 0.03 eV lower.", "With r²SCAN, VASP also relaxed the states that are stable or nearly so in a larger supercell, of 128 atoms whose images lie 16.2 Å apart, and corrected them likewise. That changed their energies by −0.05 eV at +1 and 0.00 eV at 0. In that cell they and the perfect crystal were last relaxed with four k-points in place of one, which by itself changed their energies by up to 0.01 eV, except that a state with a trapped or a widely spread carrier kept one, and takes that change from a state without it. DD-RSH-CAM wasn't run in that cell, and its energies at those charges are given the same changes. Any other charge takes the change of the nearest one that was repeated.", "As the Fermi level rises through the gap, the defect's charge seems to go from +1 to 0. (+1/0) isn't settled, and came out 0.06 eV above the valence-band top and 1.72 eV below the conduction-band bottom. No negative state was found to be stable in the gap.", "Counting from the valence-band top, the study from r²SCAN's energies, in HSE06's gap of 1.7 eV, has no level in the gap.", "At a charge of 0, it has 4 Al at 2.63 Å, where Sb had 4 Al at 2.58 Å. At a charge of +1, with one unpaired electron, it has 4 Al at 2.64 to 2.72 Å, where Sb had 4 Al at 2.58 Å.", "The defect's own relaxation in DD-RSH-CAM gained 0.01 eV at +2, 0.01 eV at +1 and 0.00 eV at 0. At a charge of +1 a carrier has a wide orbital, which in so small a cell gains up to 0.19 eV too much by exchange with itself, so it may be bound that much less."]}, "run_times": ["HSE06 single point, with a search for lower states, in our DFT code (64 atoms): 121 s on 8 vCPUs (AMD EPYC).", "HSE06 relaxation, with a search for lower states, in our DFT code, 4 runs (64 atoms): 130 to 597 s each on 8 vCPUs (AMD EPYC, Intel Xeon).", "HSE06 band edges of the host in our DFT code (16 atoms): 17 s on 16 vCPUs (AMD EPYC).", "HSE06 relaxation of the host's own cell in our DFT code (16 atoms): 30 s on 8 vCPUs (AMD EPYC).", "HSE06 band edges of the host in our DFT code (16 atoms): 30 s on 8 vCPUs (AMD EPYC).", "DD-RSH-CAM single point, with a search for lower states, in our DFT code (64 atoms): 166 s on 8 vCPUs (AMD EPYC).", "DD-RSH-CAM relaxation, with a search for lower states, in our DFT code, 4 runs (64 atoms): 114 to 1,524 s each on 8 vCPUs (AMD EPYC, Intel Xeon).", "DD-RSH-CAM band edges of the host in our DFT code (16 atoms): 21 s on 16 vCPUs (AMD EPYC).", "DD-RSH-CAM relaxation of the host's own cell in our DFT code (16 atoms): 45 s on 8 vCPUs (AMD EPYC).", "HSE06 single point of a reference in our DFT code, 2 runs (2 atoms): 16 to 18 s each on 8 vCPUs (AMD EPYC).", "r²SCAN single point, with a search for lower states, in our DFT code, 2 runs (64 atoms): 60 to 104 s each on 8 vCPUs (Intel Xeon).", "r²SCAN single point of a reference in our DFT code, 2 runs (2 atoms): 3 to 5 s each on 8 vCPUs (AMD EPYC)."]}